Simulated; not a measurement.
{"formula": "Ba3GeSe4", "space_group": "Pm", "property": "spin–orbit splittings at the band edges", "method": {"name": "r²SCAN with spin–orbit coupling", "program": "dft", "known_error": "In our tests on 11 semiconductors with no atom heavier than tellurium, r²SCAN's split-off energies were typically 5% under the measured ones (in Carrier and Wei, arXiv:cond-mat/0403409), while its gaps are usually too narrow, and its spin splittings have had only one test against measurement (Sakano et al., arXiv:1205.3005)."}, "notes": ["The bands, and so the gap, were made self-consistent with spin–orbit coupling, with no atom moved.", "Coordinates of k are in the reciprocal axes of the conventional cell.", "The remaining notes are on the crystal's structure and ground state.", "The gap in r²SCAN+rVV10 is typically 20 to 30% too narrow, by our tests."], "values": {"r²SCAN_gap_without_the_coupling_eV": 1.12, "r²SCAN_gap_with_the_coupling_eV": 0.98, "valence_top_at": "near k = (0, 0, 0.17)", "conduction_bottom_at": "near k = (0.5, 0.1, −0.46)", "valence_spin_splitting_meV": 7, "valence_spin_splitting_coefficient_α_eV_Å": 0.16, "conduction_spin_splitting_meV": 83}, "structure": {"cell": {"a": 4.621, "b": 4.576, "c": 12.586, "beta": 95.28}, "sites": [["Ba", "1a", 0, 0, 0], ["Ba", "1a", 0.1408, 0, 0.546], ["Ba", "1b", 0.5699, 0.5, 0.2705], ["Ge", "1b", 0.4637, 0.5, 0.7827], ["Se", "1a", 0.0655, 0, 0.2566], ["Se", "1a", 0.7411, 0, 0.7574], ["Se", "1b", 0.5001, 0.5, 0.9887], ["Se", "1b", 0.6296, 0.5, 0.5172]], "relaxed_in": "r²SCAN+rVV10", "starting_structure": "a calculated one from the Open Quantum Materials Database"}, "ground_state": {"method": "r²SCAN+rVV10", "program": "dft", "energy_above_hull_meV_per_atom": 123, "magnetic_order": "none"}, "notes_on_the_results": {"notes": ["Without the coupling, neither edge is a threefold level that lies clear of the other bands, so no split-off energy is given.", "Spins at the valence edge: the band's two branches lie 6.6 meV apart. The edge lies 0.084 Å⁻¹ from Γ, where time reversal makes them meet, and 1.2 meV higher than the band there. Near Γ they part by 2αk, with a linear coefficient α of 0.16 eV Å along [0 1 0], 0.09 roughly along [3 0 −1], and next to nothing at right angles to both. The edge's offset is partly in a direction with less splitting, and parts the levels only as 0.028 Å⁻¹ would at the largest α. The spins keep mostly to one axis, along [1 0 1]. Their component along it makes up 92% of their squared length, with each direction of k weighted by its splitting squared. But the spin–orbit field that splits the branches keeps less to one axis than the spins do, since they follow it more fully along some axes than along others. The field's share, which is the largest α² over the sum of α² along α's three principal axes, is 75%, and counts as the overall share. Rashba's pattern makes up 59% of the spins' squared length, with the same weights.", "Spins at the conduction edge: the band's two branches lie 83 meV apart. The edge lies 0.145 Å⁻¹ from the zone-boundary point k = (0.5, 0, −0.5), where time reversal makes them meet, and 144 meV lower than the band there. That is more than the splitting, so the edge has been moved by something else, and no linear coefficient describes it. Close to that point the band's branches part by 2αk, with α of 0.32 eV Å along [0 1 0], 0.08 roughly along [1 0 0], and next to nothing at right angles to both, which doesn't count as the edge's."]}, "run_times": {"this_property": ["r²SCAN single point, 2 runs (8 atoms): 8 s (40 k-points) and 23 s (168 k-points) on 4 vCPUs (AMD EPYC).", "r²SCAN single point with band energies, 5 runs (8 atoms, 40 k-points): from 12 s (bands at 15 k-points) to 29 s (bands at 97 k-points) on 4 vCPUs (AMD EPYC), summing to 90 s.", "r²SCAN+SOC single point with band energies (8 atoms, 40 k-points, with a search for the band edges over many further k-points): 41 s on 16 vCPUs (AMD EPYC).", "Together these used 19 vCPU-minutes."]}}